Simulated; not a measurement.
{"formula": "TaNbAu", "space_group": "P2_1/m", "property": "orbital make-up of the electronic states", "method": {"name": "r²SCAN, with Löwdin's projections of the states", "program": "our DFT code", "known_error": "In our tests on 61 crystals, our DFT code and VASP agreed within 0.05 eV on a centre and 1 point on a share nine times in ten, but another choice of orbitals often changes a share by 10 to 60% of itself, and typically moves a centre by 0.1 eV, or by 0.3 for an early metal's d and 0.7 for a metal's p."}, "notes": ["Our DFT code projects the states on free atoms' orbitals, made orthogonal by Löwdin's method, and our own script averages over energy, so counts and shares are approximate.", "A shell's centre is the mean energy of the middle 80% of its filled states, over all its element's atoms, and its marks are the means around their 10% and 90% points. Its count includes its share of the bonds, so a formally empty shell has one too.", "Energies are from the Fermi level, and states are counted down to −12 eV, or −17 for Ta 5d and Nb 4d. A shell may have gaps between its marks, so its centre is a mean and needn't be a level. Weight in a distant band can pull a mark far out, and the centre too.", "Densities of states are of both spins, and are converged to about 5%, except beside narrow peaks and in dips. Those at the Fermi level are averaged over about 0.1 eV, so beside a steep edge they take in its tail.", "The rest of the states lies in shells that aren't named, such as most elements' outer s, or in no orbital, as between the atoms. Most metals' empty p shells aren't projected on, so their neighbours' counts and shares take in part of that weight.", "These states are calculated without spin–orbit coupling, which would split Au 5d and Ta 5d."], "values": {"filled_shells": {"Ta 5d": {"electrons_per_atom": 4.0, "centre_eV": -2.1, "lower_mark_eV": -4.5, "upper_mark_eV": -0.5}, "Nb 4d": {"electrons_per_atom": 4.3, "centre_eV": -2.11, "lower_mark_eV": -5.6, "upper_mark_eV": -0.5}, "Au 5d": {"electrons_per_atom": 9.5, "centre_eV": -5.41, "lower_mark_eV": -6.7, "upper_mark_eV": -3.4}}, "states_at_the_fermi_level_per_eV_per_atom": 0.67, "mean_states_per_eV_per_atom_in_ranges_from_the_fermi_level": {"−1.5 to 0 eV": 0.86, "−0.3 to 0 eV": 0.62, "0 to 0.3 eV": 0.74, "0 to 1.5 eV": 0.63}, "shares_at_the_fermi_level_percent": {"Nb 4d": 46, "Ta 5d": 32, "Au 5d": 8, "the rest": 13}, "states_at_the_fermi_level_per_eV_per_atom_of_its_element": {"Ta 5d": 0.65, "Nb 4d": 0.92, "Au 5d": 0.17}}, "structure": {"cell": {"a": 2.803, "b": 4.763, "c": 7.949, "beta": 94.43}, "sites": [["Ta", "2e", 0.1901, 0.25, 0.0682], ["Nb", "2e", 0.5069, 0.25, 0.735], ["Au", "2e", 0.9312, 0.25, 0.4015]], "relaxed_in": "r²SCAN", "starting_structure": "a calculated one from the Alexandria database"}, "ground_state": {"method": "r²SCAN", "program": "our DFT code", "energy_above_hull_meV_per_atom": 29, "magnetic_order": "none"}, "notes_on_the_results": {"notes": ["Within 1.5 eV of the Fermi level the density of states, per eV and atom and averaged over about 0.1 eV, is highest (1.17) at −1.10 eV. It stays above half of that from −2.83 to +0.88 eV, which reaches beyond those 1.5 eV. Within 1.5 eV of the Fermi level it is lowest (0.43) at +1.20 eV."]}, "run_times": {"this_property": ["Our DFT code, r²SCAN single point with density of states (6 atoms, 520 k-points, 2,898-point k-mesh for the density of states): 25 s on 16 vCPUs (AMD EPYC)."]}}